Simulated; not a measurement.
{"formula": "Ba2GdInTe5", "space_group": "Cmc2_1", "property": "the band gap in LAK, TASK, mTASK or HLE17, semilocal stand-ins for a hybrid", "method": {"name": "a meta-GGA made for gaps, starting from the crystal as relaxed in r²SCAN+rVV10", "program": "VASP 6.6.1", "settings": {"functional": "LAK"}, "run_in": "LAK", "in_general": "Each meta-GGA is self-consistent on the ground state's structure and magnetic order, without spin–orbit coupling. Against measured gaps, our mean signed errors for s–p semiconductors and for insulators over 4.5 eV were: TASK +0.1 and −0.5 eV, mTASK +0.4 and +0.5, LAK −0.2 and −2.4, HLE17 −0.3 and −1.7, and r²SCAN −0.6 and −2.5. All were low for oxides with empty d shells, and TASK averaged −0.7 in oxides and fluorides. VASP gives the levels, and our own scripts find the band edges. Any check in GPAW calls Libxc through a wrapper of our own for LAK and HLE17, and makes some of its PAW files afresh.", "caveats": ["In an insulator, potentials of this kind put the f levels of Gd too near the Fermi level. So a real gap that involves them usually comes out too small, and is often missing where the shell holds electrons."]}, "notes": ["In an insulator, potentials of this kind put the f levels of Gd too near the Fermi level. So a real gap that involves them usually comes out too small, and is often missing where the shell holds electrons."], "structure": {"cell": {"a": 4.56, "b": 20.265, "c": 14.185}, "sites": [["Ba", "4a", 0, 0.1189, 0], ["Ba", "4a", 0, 0.1298, 0.3659], ["Gd", "4a", 0, 0.2085, 0.6645], ["In", "4a", 0, 0.4438, 0.2485], ["Te", "4a", 0, 0.048, 0.6315], ["Te", "4a", 0, 0.2925, 0.0196], ["Te", "4a", 0, 0.3102, 0.319], ["Te", "4a", 0, 0.3569, 0.6808], ["Te", "4a", 0, 0.4958, 0.9207]], "relaxed_in": "r²SCAN+rVV10", "starting_structure": "a measured one from the Crystallography Open Database"}, "values": {"band_gap_in_LAK_in_eV": 1.27, "excess_of_the_least_direct_gap_over_the_band_gap_in_LAK_in_eV": 0}, "notes_on_the_results": {"notes": ["Band gap in LAK, by VASP, on the structure and in the magnetic order that r²SCAN+rVV10 gave: 1.27 eV, direct. That is in the zone of the magnetic cell, which is twice as large as the crystal's primitive cell and folds its bands.", "Band gap in r²SCAN+rVV10 itself, by our DFT code in the ground state: 1.05 eV, direct.", "Moments within atomic spheres in LAK: Gd 7.03 μB (r²SCAN+rVV10 has 7.02)."]}, "run_times": {"this_calculation": ["VASP, LAK ground state and band-edge search, including its r²SCAN start (36 atoms, 8 k-points, spin-polarised): 3.6 h on 60 vCPUs (Intel Xeon)."]}}